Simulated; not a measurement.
{"formula": "Ag4HgGe2S7", "space_group": "Cc", "property": "core-level binding energy in X-ray photoemission", "of": {"line": "S 2p3/2"}, "method": {"name": "HSE06 without the valence electrons' spin–orbit coupling, with a core electron taken out of one atom in a supercell of 56 atoms, and the valence electrons relaxed (ΔSCF)", "program": "dft", "known_error": "In our tests without moments, this calculation in HSE06 missed 25 measured lines of B to Ti by 0.45 eV on average, mostly on the low side."}, "notes": ["The hole leaves the supercell charged. The DFT code adds 0.26 eV for its periodic images, with the electrons' permittivity of 6.9 to 7.7 that it gives in r²SCAN.", "Counted from the valence band's top, an energy tells as much of that top as of the atom's charge, and a spectrum that is counted from the Fermi level would lie higher.", "The sites of S are numbered as the structure lists them, and a value without a site is the mean over its atoms.", "The energies are the calculation's own, with no measured line to set their scale. In the supercell, the DFT code's search for a lower state of the electrons was off. Satellites, vibrations and surfaces are left out.", "The remaining notes are on the crystal's structure and ground state.", "r²SCAN puts Cu's and Ag's filled d levels too high, so such a compound's gap is typically 0.6 to 1.1 eV too narrow, and can close."], "structure": {"cell": {"a": 17.621, "b": 6.818, "c": 10.585, "beta": 92.79}, "sites": [["Ag", "4a", 0, 0.1067, 0], ["Ag", "4a", 0.0644, 0.2815, 0.3645], ["Ag", "4a", 0.2144, 0.3136, 0.0716], ["Ag", "4a", 0.2775, 0.1711, 0.4555], ["Hg", "4a", 0.4293, 0.1648, 0.186], ["Ge", "4a", 0.1385, 0.179, 0.7119], ["Ge", "4a", 0.3487, 0.3291, 0.7844], ["S", "4a", 0.0495, 0.3299, 0.8215], ["S", "4a", 0.1074, 0.1254, 0.1683], ["S", "4a", 0.1638, 0.3384, 0.5404], ["S", "4a", 0.2439, 0.1703, 0.8556], ["S", "4a", 0.3147, 0.3594, 0.2522], ["S", "4a", 0.3902, 0.1855, 0.6122], ["S", "4a", 0.4342, 0.2882, 0.9418]], "relaxed_in": "r²SCAN", "starting_structure": "a calculated one from the Materials Project"}, "values": {"binding_energy_from_the_valence_band_top_eV": 160.75, "binding_energy_from_the_valence_band_top_by_site_eV": {"S1": 160.76, "S2": 160.53, "S3": 160.51, "S4": 161.25, "S5": 160.83, "S6": 160.74, "S7": 160.6}, "counted_from": "the valence band's top"}, "ground_state": {"method": "r²SCAN", "program": "dft", "energy_above_hull_meV_per_atom": 3, "magnetic_order": "none"}, "notes_on_the_results": {"notes": ["The same calculation in plain r²SCAN gives a mean of 163.25 eV. Part of that difference is the core's own, and alike in all of the element's crystals."]}, "run_times": {"this_property": ["HSE06 single point (28 atoms, 16 k-points): 71 s on 16 vCPUs (AMD EPYC).", "r²SCAN DFPT permittivity and Born charges with their ground state (28 atoms, 60 k-points, further k-points of its own for the field's response): 5.5 min on 16 vCPUs (AMD EPYC).", "pydefect, image-charge correction: 2 s on 4 vCPUs (AMD EPYC).", "HSE06 ΔSCF core-level binding energy from a ground state and a spin-polarised core-hole run, 7 runs (56 atoms, 8 k-points): 38 to 66 min each on 32 vCPUs, summing to 5.7 h.", "r²SCAN single point (28 atoms, 16 k-points): 34 s on 4 vCPUs (AMD EPYC).", "r²SCAN ΔSCF core-level binding energy from a ground state and a spin-polarised core-hole run, 7 runs (56 atoms, 8 k-points): 2.2 to 3.3 min each on 16 vCPUs (AMD EPYC), summing to 20 min.", "Together these used 189 vCPU-hours."]}}